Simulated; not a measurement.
{"formula": "NiFeTe3", "space_group": "P-6c2", "property": "magnetic ground state among collinear orders", "method": {"name": "r²SCAN", "program": "dft", "known_error": "On metals of V to Ni other than oxides and halides in our tests, it told rightly whether a magnet has a net moment or is an antiferromagnet in 82 of 96, made strong magnets' net moments 14% too large on average, and gave moments to 13 of 22 that have no magnetic order. Its competing phases and elements may have used any of our builds. Put on one zero, their energies agreed within 0.13 meV per atom in nine of ten, but about one magnetic run in fifty ended in another state."}, "notes": ["The moments are spins alone, and a site's is that within a sphere whose radius is about 0.4 of its atom's shortest bond.", "The values with spin–orbit coupling rest on a further run, with no atom moved and the spins started along c. All the others leave it out.", "Plain r²SCAN's moments in the antiferromagnetic metals that we tested were about right where the measured ones are large, but 1 to 2 μB too high where those are about 2 μB or less. Plain r²SCAN also gives moments, small or large, to many metals that have no magnetic order."], "caution": "Some of these results are doubtful; see the notes after them.", "structure": {"cell": {"a": 6.892, "c": 5.379}, "sites": [["Ni", "2a", 0, 0, 0], ["Fe", "2c", "1/3", "2/3", 0], ["Te", "6k", 0.3351, 0.0117, 0.25]], "relaxed_in": "r²SCAN", "starting_structure": "a calculated one from the Alexandria database"}, "values": {"magnetic_order": "antiferromagnetic", "kind_of_order_is_decided_in_this_method": true, "net_moment_μB_per_formula_unit": 0.0, "site_moments_μB": {"Fe": [2.93, -2.93]}, "with_spin_orbit": {"sizes_of_spin_moments_μB": {"Fe": 2.93}}, "without_it_on_the_same_k_points": {"sizes_of_spin_moments_μB": {"Fe": 2.94}}, "list_of_orders": [{"order": "the ground state's order (spins opposed in none of the Fe–Fe pairs at 2.69 Å and 2/3 at 6.88 Å)", "energy_meV_per_magnetic_atom": -12.9}, {"order": "parallel spins", "energy_meV_per_magnetic_atom": 0}, {"order": "spins opposed in half of the Fe–Fe pairs at 2.69 Å and 2/3 at 6.88 Å", "energy_meV_per_magnetic_atom": 27}, {"order": "spins opposed in half of the Fe–Fe pairs at 2.69 Å and none at 6.88 Å", "energy_meV_per_magnetic_atom": 29}, {"order": "spins opposed in all of the Fe–Fe pairs at 2.69 Å and 2/3 at 6.88 Å", "energy_meV_per_magnetic_atom": 80}]}, "ground_state": {"method": "r²SCAN", "program": "dft", "energy_above_hull_meV_per_atom": 114}, "notes_on_the_results": {"notes": ["By their coarse meshes of k-points, the list's energies can be several meV off.", "Spins are parallel out to 5.38 Å, and opposed in 2/3 of the Fe–Fe pairs at 6.89 Å and in 2/3 at 7.40 Å. The spins form alternating (100) layers, 6.0 Å apart.", "This is the lowest state found from 19 collinear starts. The list's distances and energies, per Fe, are from rougher runs with fewer k-points, on the structure relaxed from parallel spins. With the two compared states relaxed and with the full k-points, this state lies 10.9 meV per Fe below parallel spins. The list leaves out further states, from +81 up.", "In its magnetic order, a distortion strains the crystal by up to 0.4% and shifts atoms by up to 0.02 Å, which is averaged out in the structure that is given."]}}